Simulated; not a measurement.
{"formula": "CaMgNi2In4", "space_group": "Amm2", "property": "electric field gradients and quadrupole couplings", "method": {"name": "r²SCAN", "program": "our DFT code", "known_error": "In our tests on 74 crystals, 83 quadrupole couplings of various elements lay typically 10% from the measured ones, and within 25% four times in five, though small ones can be far off."}, "notes": ["The gradients are for atoms at rest. Vzz is the tensor's principal value of largest size. A coupling is the size of eQVzz/h, for the isotope's tabulated quadrupole moment Q (Stone, IAEA, INDC(NDS)-0833, 2021). A site's number counts its element's sites in the structure's order.", "Spin–orbit coupling is left out, which can move the gradients at and beside In. In our tests it moved some heavy elements' by next to nothing, and Bi's in Bi₂Se₃ by over half."], "caution": "Some of these results are doubtful; see the notes after them.", "structure": {"cell": {"a": 7.537, "b": 4.262, "c": 10.046}, "sites": [["Ca", "2a", 0, 0, 0], ["Mg", "2b", 0.5, 0, 0.1245], ["Ni", "2a", 0, 0, 0.2815], ["Ni", "2b", 0.5, 0, 0.8486], ["In", "4c", 0.2038, 0, 0.7086], ["In", "4c", 0.3065, 0, 0.414]], "relaxed_in": "r²SCAN", "starting_structure": "a calculated one from the Open Quantum Materials Database"}, "values": {"sites": {"Ca": {"Vzz_1e21_V_per_m2": 2.44, "asymmetry": 0.72, "isotope": "43Ca", "quadrupole_coupling_size_MHz": 2.4, "highest_NQR_line_MHz": 0.486}, "Mg": {"Vzz_1e21_V_per_m2": -1.27, "asymmetry": 0.78, "isotope": "25Mg", "quadrupole_coupling_size_MHz": 6.13, "highest_NQR_line_MHz": 1.68}, "Ni1": {"Vzz_1e21_V_per_m2": 1.72, "asymmetry": 0.59, "isotope": "61Ni", "quadrupole_coupling_size_MHz": 6.74, "highest_NQR_line_MHz": 3.56}, "Ni2": {"Vzz_1e21_V_per_m2": -1.05, "asymmetry": 0.61, "isotope": "61Ni", "quadrupole_coupling_size_MHz": 4.13, "highest_NQR_line_MHz": 2.19}, "In1": {"Vzz_1e21_V_per_m2": 6.03, "asymmetry": 0.57, "Vzz_axis": "at 73° to its shortest bond (to Ni)", "isotope": "115In", "quadrupole_coupling_size_MHz": 113, "highest_NQR_line_MHz": 18.3}, "In2": {"Vzz_1e21_V_per_m2": 10.5, "asymmetry": 0.31, "Vzz_axis": "at 56° to its shortest bond (to Ni)", "isotope": "115In", "quadrupole_coupling_size_MHz": 196, "highest_NQR_line_MHz": 32.4}}}, "ground_state": {"method": "r²SCAN", "program": "our DFT code", "energy_above_hull_meV_per_atom": 51, "magnetic_order": "none"}, "notes_on_the_results": {"notes": ["By Löwdin's projections, In1's p orbital along the axis of Vzz holds 0.77 electrons, and the two across it 0.84 each on average; In2's p orbital along the axis of Vzz holds 0.77 electrons, and the two across it 0.86 each on average. These counts move charge from anions to cations, so they compare only between sites with like neighbours, and to about 0.03 electron. In our tests an imbalance of under 0.2 electron followed the gradient poorly.", "The gradient at Ni1 and Ni2 is less sure than the known error says. In our repeats of gradients over 0.3 × 10²¹ V/m² that passed our other checks, our DFT code's and VASP's sizes differed by over a quarter at 17 of 48 sites of Ni and 12 of 44 of Ir, against 4% of all others.", "At Ca, Mg, Ni1 and Ni2, a coarser mesh of k-points may change the gradient by up to a quarter, or by 0.04 × 10²¹ V/m² where it is small."]}, "run_times": {"this_property": ["Our DFT code, r²SCAN single point with electric field gradients, 2 runs (8 atoms): 34 s (1,344 k-points) and 41 s (2,520 k-points) on 16 vCPUs (Intel Xeon).", "Our DFT code, r²SCAN single point (8 atoms, 540 k-points): 35 s on 4 vCPUs (AMD EPYC).", "Together these used 22 vCPU-minutes."]}}